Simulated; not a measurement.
{"formula": "V2RuGa", "space_group": "Immm", "property": "Mössbauer parameters", "of": {"nucleus": "99Ru"}, "method": {"name": "r²SCAN", "program": "dft", "known_error": "In our tests its isomer shifts missed 11 measured ones by 0.06 mm/s on average, of a range of 1.9."}, "notes": ["The parameters are for atoms at rest. Velocities are for the γ ray of 89.4 keV. The coupling is eQVzz, for the excited level's tabulated quadrupole moment Q of +231 mb (Stone, IAEA, INDC(NDS)-0833, 2021).", "The hyperfine field rests on the calculated magnetic order, leaves out its orbital and dipolar parts, which can be as large, and isn't given as a value. In our tests on two oxides, with parallel spins, it was 0.9 and 2.9 times the measured one.", "The isomer shift is against Ru metal, from the density at the nucleus by a straight line that is fitted to the measured shifts of 11 sites. Four of those are complex ions, which we calculated in salts of our own choice. We haven't compared this nucleus's calculated couplings with measured ones.", "The gradients are those of the magnetic state, whose order, uneven filling of the orbitals or slight distortion can give a site a gradient or an asymmetry that the structure's symmetry forbids."], "caution": "The crystal's structure or ground state is in some doubt; see the notes after the results.", "values": {"sites": {"Ru": {"isomer_shift_mm_per_s": -0.18, "quadrupole_coupling_mm_per_s": 0.62, "Vzz_1e21_V_per_m2": 8.04, "asymmetry": 0.18, "Vzz_axis": "along a", "contact_hyperfine_field_T": null}}}, "structure": {"cell": {"a": 3.064, "b": 4.115, "c": 8.557}, "sites": [["V", "4i", 0, 0, 0.239], ["Ru", "2b", 0, 0.5, 0.5], ["Ga", "2d", 0.5, 0, 0.5]], "relaxed_in": "r²SCAN", "starting_structure": "a calculated one from the Alexandria database"}, "ground_state": {"method": "r²SCAN", "program": "dft", "energy_above_hull_meV_per_atom": 86, "magnetic_order": "antiferromagnetic"}, "notes_on_the_results": {"notes": ["At Ru the calculation gives a contact hyperfine field of size 4.6 T.", "By Löwdin's projections, Ru's d orbitals hold 7.42 electrons, and dxy + dx²−y² − (dxz + dyz)/2 − dz² is +0.11, with z along the axis of Vzz. These counts move charge from anions to cations, so they compare only between sites with like neighbours, and to about 0.03 electron. A positive imbalance makes Vzz more positive, but uneven p orbitals, which aren't counted, often outweigh it.", "The remaining notes are on the crystal's structure and ground state.", "DFT often gives a metal weak moments that the real one lacks, so this one's may not be real."]}, "run_times": {"this_property": ["r²SCAN single point with electric field gradients, 2 runs (8 atoms, spin-polarised): 27 s (1,650 k-points) and 48 s (3,640 k-points) on 16 vCPUs (AMD EPYC).", "r²SCAN single point (8 atoms, 2,048 k-points, spin-polarised): 43 s on 16 vCPUs (AMD EPYC).", "Together these used 31 vCPU-minutes."]}}